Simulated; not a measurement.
{"formula": "C13H9N3O4Se", "space_group": "P-1", "property": "effective masses", "method": {"name": "r²SCAN+rVV10 without spin–orbit coupling or phonons, as the bare bands' conductivity masses, averaged over each edge's carriers at 300 K", "program": "The DFT code and BoltzTraP2 26.3.1"}, "notes": ["A carrier's mass is the harmonic mean over directions.", "The distance to the next band is the least at one k-point, among the states within 0.1 eV of the edge.", "A density-of-states mass gives the effective density of states at 300 K, and can lie under the conductivity mass where a band isn't parabolic.", "Coordinates of k are in the reciprocal axes of the conventional cell.", "The remaining notes are on the crystal's structure and ground state.", "In a crystal of molecules, the gap in r²SCAN+rVV10 was typically 35 to 45% narrower than by G₀W₀ in our tests."], "caution": "Some of these results are doubtful; see the notes after them.", "values": {"electron_mass_mₑ": 14, "electron_masses_by_direction_mₑ": {"at 18° from [110]": 6.8, "at 17° from a": 22, "at 6° from the normal to the ab plane": 49}, "electron_density_of_states_mass_mₑ": 10, "effective_density_of_conduction_states_at_300_K_per_cm3": 8.4e+20, "conduction_bottom_at": "near k = (0.25, −0.39, 0.31)", "distance_to_the_next_conduction_band_eV": 0.02, "hole_mass_mₑ": 10, "hole_masses_by_direction_mₑ": {"at 7° from the normal to the ac plane": 5.4, "at 6° from [101]": 13, "at 19° from a": 28}, "hole_density_of_states_mass_mₑ": 8.3, "effective_density_of_valence_states_at_300_K_per_cm3": 6e+20, "valence_top_at": "zone-boundary point k = (0, 0.5, 0)", "distance_to_the_next_valence_band_eV": 0.01}, "structure": {"cell": {"a": 6.56, "b": 6.749, "c": 14.837, "alpha": 97.04, "beta": 94.76, "gamma": 109.45}, "sites": [["C", "2i", 0.0068, 0.159, 0.1446], ["C", "2i", 0.0462, 0.3453, 0.739], ["C", "2i", 0.0386, 0.6658, 0.1784], ["C", "2i", 0.0571, 0.1711, 0.2406], ["C", "2i", 0.0877, 0.6805, 0.3423], ["C", "2i", 0.1723, 0.1881, 0.0917], ["C", "2i", 0.2613, 0.7076, 0.18], ["C", "2i", 0.2805, 0.2119, 0.2793], ["C", "2i", 0.3108, 0.721, 0.3422], ["C", "2i", 0.3906, 0.225, 0.1299], ["C", "2i", 0.3991, 0.7375, 0.2602], ["C", "2i", 0.446, 0.2348, 0.2217], ["C", "2i", 0.4589, 0.7424, 0.4269], ["H", "2i", 0.0643, 0.3594, 0.8859], ["H", "2i", 0.0177, 0.6673, 0.4058], ["H", "2i", 0.1595, 0.8714, 0.8847], ["H", "2i", 0.1382, 0.1827, 0.0186], ["H", "2i", 0.2186, 0.3778, 0.7378], ["H", "2i", 0.3901, 0.7449, 0.749], ["H", "2i", 0.4275, 0.2221, 0.7404], ["H", "2i", 0.4801, 0.7516, 0.5558], ["H", "2i", 0.514, 0.2449, 0.0841], ["O", "2i", 0.232, 0.7, 0.0237], ["O", "2i", 0.3506, 0.2444, 0.5744], ["O", "2i", 0.3662, 0.7432, 0.5027], ["O", "2i", 0.451, 0.2546, 0.9041], ["N", "2i", 0.0871, 0.8505, 0.6999], ["N", "2i", 0.3133, 0.2252, 0.3699], ["N", "2i", 0.3541, 0.7188, 0.094], ["Se", "2i", 0.0554, 0.1829, 0.4111]], "relaxed_in": "r²SCAN+rVV10", "starting_structure": "a measured one from the Crystallography Open Database"}, "ground_state": {"method": "r²SCAN+rVV10", "program": "dft", "energy_above_hull_meV_per_atom": 359, "magnetic_order": "none"}, "notes_on_the_results": {"notes": ["HSE06 puts the conduction bottom at zone-boundary point k = (0.5, −0.5, 0.5), so the electrons' masses may differ from these.", "The remaining notes are on the crystal's structure and ground state.", "Its volume ends 7% smaller than in the measured structure from which it began. The calculation leaves out thermal and zero-point expansion."], "on_the_method": {"known_error": "We have no test on crystals of molecules or on bands as narrow as its electrons' and holes', whose masses depend strongly on the functional, and whose real carriers often hop as small polarons."}}, "run_times": {"this_property": ["r²SCAN+rVV10 single point with band energies, 6 runs (60 atoms, 18 k-points): from 18 s (bands at 1 k-point) to 2.3 min (bands at 320 k-points) on 16 vCPUs (Intel Xeon), summing to 7.7 min.", "BoltzTraP2, band interpolation and Boltzmann transport (60 atoms, 7 bands, 321 irreducible k-points): 6 s on 4 vCPUs (AMD EPYC).", "Together these used 2.1 vCPU-hours."]}}